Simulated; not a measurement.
{"subject": "A step of wet etching: the Zr–O bond of Zr(OH)₃–OZr(OH)₃, attacked in water by F⁻, with 4 further water molecules", "context": "The cluster is a free molecule that stands for one site of ZrO₂, with no lattice to hold it. A metal starts with at most four neighbours here, fewer than it has in many solids, and so may react far more easily than its film. Its levels include its uptake of water, which is taken to be fast, so they aren't like for like with a nonmetal's. It can take up only the case's own few waters, which it shares with any second metal, so it may still have too few. The etchant is met in ammonium fluoride and buffered HF. Clusters and etchants are crossed systematically, so this needn't be a workable etch, and one step's rate isn't a film's etch rate.", "cluster_smiles": "[OH][Zr]([OH])([OH])[O:2][Zr:1]([OH])([OH])[OH]", "etchant_smiles": "[F-:3]", "numbered_atoms": "1 is the centre, 2 leaves it, and 3 or an atom like it attacks. Protons on N, O, S and halogens are free to move, so the names are of the starting forms.", "total_charge": -1, "method": {"search": "A learned potential (OrbMol-v2), with a correction for the solvent that we fitted to DFT, searched at random for the complexes, intermediates and saddles, with protons passing directly or by way of the other molecules. It kept only paths on which the named etchant breaks the named bond, though a water may bind the centre too, and which leave the cluster's other bonds whole. So an attack by another of the molecules, on another bond or on a capping group may be faster. It also left out structures with a further bridge to a metal, which can be much lower. Most of that search ran on a quicker network that we taught to copy the potential, which then refined the lowest. A second search tried more of the waters on each metal, and other ways of sharing them and their protons, at the minima and saddles of the likelier paths, and a third did so again at those that then seemed to decide the barrier. DFT converged those that seemed clearly lower, and ωB97M-V chose among them. B3LYP-D4 binds each of a metal's ligands about 10 kJ/mol more weakly than ωB97M-V. That, and its liking for H₃O⁺, were then allowed for in choosing those forms, the paths and the side wells. All structures are closed shells, so no path by way of radicals, or of the solid's own electrons and holes, was searched.", "structures_and_vibrations": "B3LYP-D4 in PySCF, in a C-PCM continuum of water with SMD's radii (but at least 2 Å for metals), then converged the lowest candidates, followed each saddle downhill to both its ends by relaxations in short steps, and gave the vibrations, by differences of its forces. Its basis is def2-SVP on H to F, and def2-TZVP on heavier atoms without the main groups' f functions, with diffuse functions on N, chalcogens and halogens. Every structure, vibration and energy here is from DFT or beyond. ", "energies": "Final energies are single points by PySCF, in the def2-TZVPD basis with density fitting, in SMD's continuum of water at 25 °C, with SMD18's radii for Br and I and at least 2 Å for each metal. Elements past Kr have def2's scalar-relativistic core potentials, and there is no other relativity, no spin–orbit coupling and no counterpoise correction. The second continuum is C-PCM, with 1.2 times the van der Waals radii (1.32 Å for H, and at least 2.4 Å for metals) and no surface tensions. The values in a vacuum are on the same structures. There most ions with two or more negative charges don't bind their last electrons, which only the basis holds in. CCSD(T) is a composite estimate of its basis limit in a vacuum, with ωB97M-V's solvation energy added: Hartree–Fock in quadruple zeta, MP2's correlation extrapolated from triple and quadruple zeta (both by PySCF), and Psi4's DLPNO-CCSD(T) less its local MP2 in triple zeta, with its normal cut-offs, but for a tight one on pairs and looser ones on triples. The bases are jun-cc-pV(n+d)Z for H, B to F and Al to Cl, cc-pwCVnZ for the d block, and aug-cc-pwCVnZ less its highest diffuse shell for the heavier p block, with core potentials from Cu on. The d block's outer cores and the heavier p block's d shells are correlated, and other cores are frozen. On 14 small reactions of ours, the local approximation was 0.014 eV (0.6% of their mean size) from canonical CCSD(T) on average, and at most 0.04 eV (3%), and bound every complex a little too weakly.", "charges_and_bond_orders": "Charges, Wiberg's bond orders (both in intrinsic atomic orbitals) and frontier levels are ωB97M-V's in SMD. Atoms are numbered by their lines in that point's own structure, and angles are in degrees.", "free_energies": "A free energy adds to each method's energy the zero-point and thermal terms of a rigid rotor and harmonic oscillator, with Grimme's free-rotor entropy for soft modes, at 1 mol/L. Each state is the lowest arrangement that was found for it, with no symmetry number or entropy of conformers, so values are for one bond. Changes of conformer and of hydrogen bonds, the moves of protons away from an intermediate's centre or within the reactants' and products' complexes, and a metal's uptake of water are all taken to be fast.", "barriers_and_rates": "The barrier is the largest rise in free energy along the path, from the separate reactants, their complex, or any intermediate that is reached before that rise's top. B3LYP-D4, with estimated thermal terms, judges which minima off the path are so reached. But where such a minimum seemed deep enough to raise the barrier, and its way in lay within about 30 kJ/mol of that top, ωB97M-V at 25 °C settles it for all methods. Every method's barrier is along the path that is lowest by ωB97M-V, which needn't be its own lowest. Rates are Eyring's, with no tunnelling or recrossing. The continuum is that of pure water at 25 °C at every temperature, which is a rough stand-in for a hot or concentrated bath, and its own entropy is counted in the energy. Bringing molecules together costs a gas's entropy here, so a barrier from the separate reactants probably grows too fast with temperature, by roughly 15 kJ/mol in 100 K, and these rates give no reliable activation energy."}, "known_errors": "These calculations missed their check against measurements, in every method. On 31 measured rates of molecules in water, ωB97M-V's barriers are 13 kJ/mol (17%) off on average, which is over a hundredfold in rate. It orders 49 of 53 clearly different pairs of molecules' rates rightly, but its differences are about as far off as the measured ones are large. Against 19 etch rates of Si, Ge and their compounds, each taken as one site's barrier, it's 27 kJ/mol (30%) off, and orders only 16 of 21 clear pairs rightly, so it doesn't predict selectivities. Its 22 activation energies are 30 kJ/mol (51%) too low on average. No molecule tested an oxidation, fluoride's attack on Si, or any bond of Si or Ge but Si–O, and nothing tested HfO₂, ZrO₂, a low-k film or any III–V compound but AlN. For metals, ωB97M-V's barriers are 15 kJ/mol (29%) too low on average for eight exchanges on dissolved Al and Ga. Against nine etch rates of metals' oxides they are 44 (54%) too low, and order only 8 of 14 clear pairs rightly. In our own tests, three new searches in place of the one, with an earlier and less thorough way of following them up, moved 102 barriers by 4 kJ/mol (6%) on average, 13 of them by over 10, and by at most 26. Converging and vibrating the structures again in a triple-zeta basis on every atom moved 21 smaller cases' barriers by 1.2 kJ/mol (1.4%) on average, and by at most 4. The forces leave out the grid's response. Adding it, on a finer grid, moved 34 structures' free energies by 0.3 kJ/mol on average (0.4% of a typical barrier), and by at most 3.", "separate_reactants": {"about": "The zero of every level is the cluster alone at 1 mol/L, and the etchant together with its waters at 1 mol/L, each in the continuum. Its metal has taken up no more water there, so the other levels include any that it then binds. The etchant's waters are arranged as in a further search, for forms with fewer hydrogen bonds, whose softer vibrations lower the free energy. ", "cluster": {"centre": "Zr6", "centre's_charge": 1.84, "centre's_neighbours": [{"atoms": "Zr6–O5", "group": "O(Zr), which leaves", "length_ang": 1.965, "bond_order": 0.93, "charge": -0.84, "hydrogen_bonds_accepted": 0}, {"atoms": "Zr6–O7", "group": "OH", "length_ang": 2.01, "bond_order": 0.8, "charge": -0.86, "hydrogen_bonds_accepted": 1, "angle_from_the_leaving_atom": 103}, {"atoms": "Zr6–O8", "group": "OH", "length_ang": 1.994, "bond_order": 0.86, "charge": -0.87, "hydrogen_bonds_accepted": 0, "angle_from_the_leaving_atom": 111}, {"atoms": "Zr6–O9", "group": "OH", "length_ang": 1.986, "bond_order": 0.89, "charge": -0.86, "hydrogen_bonds_accepted": 0, "angle_from_the_leaving_atom": 114}], "highest_filled_eV": -10.892, "lowest_empty_eV": 0.507}, "etchant_with_its_waters": {"molecules": "F⁻ + 4 H₂O", "highest_filled_eV": -11.175, "imaginary_modes_counted_as_real_per_cm": ["52i", "10i"]}}, "mechanism": "binding first: the metal takes a new group, beside its waters or in place of one, and the bond breaks afterwards", "lowest_path_found": [{"point": "the reactants' complex", "molecules": "Zr₂H₁₄O₁₁ + F⁻", "free_energy_at_25_C_kJ_per_mol": {"ωB97M-V": -60.1, "PBE0-D3(BJ)": -31.7, "r²SCAN-D4": -57.5, "LC-ωPBE-D3(BJ)": -51.2, "ωB97M-V in C-PCM": -119.1}, "energy_without_thermal_terms_by_ωB97M-V_kJ_per_mol": -157.7, "centre": "Zr6", "centre's_charge": 1.71, "centre's_neighbours": [{"atoms": "Zr6–O5", "group": "OH(Zr), which leaves", "length_ang": 2.165, "bond_order": 0.48, "charge": -0.83, "hydrogen_bonds_accepted": 0}, {"atoms": "Zr6–O7", "group": "OH₂", "length_ang": 2.309, "bond_order": 0.31, "charge": -0.76, "hydrogen_bonds_accepted": 0, "angle_from_the_leaving_atom": 83}, {"atoms": "Zr6–O8", "group": "OH", "length_ang": 2.026, "bond_order": 0.8, "charge": -0.89, "hydrogen_bonds_accepted": 0, "angle_from_the_leaving_atom": 94}, {"atoms": "Zr6–O9", "group": "OH", "length_ang": 1.995, "bond_order": 0.88, "charge": -0.88, "hydrogen_bonds_accepted": 0, "angle_from_the_leaving_atom": 88}, {"atoms": "Zr6–O11", "group": "OH₂", "length_ang": 2.337, "bond_order": 0.29, "charge": -0.75, "hydrogen_bonds_accepted": 0, "angle_from_the_leaving_atom": 78}, {"atoms": "Zr6–O14", "group": "OH", "length_ang": 2.011, "bond_order": 0.85, "charge": -0.86, "hydrogen_bonds_accepted": 0, "angle_from_the_leaving_atom": 163}]}, {"point": "saddle 1", "what": "Between the two ends of its descents, Zr6–F10 forms.", "unstable_mode_per_cm": "75i", "that_mode_mostly_changes": ["Zr6–F10"], "free_energy_at_25_C_kJ_per_mol": {"ωB97M-V": -34.1, "PBE0-D3(BJ)": -0.5, "r²SCAN-D4": -31.5, "LC-ωPBE-D3(BJ)": -22.0, "ωB97M-V in C-PCM": -89.5}, "energy_without_thermal_terms_by_ωB97M-V_kJ_per_mol": -135.7, "centre": "Zr6", "centre's_charge": 1.72, "centre's_neighbours": [{"atoms": "Zr6–O5", "group": "OH(Zr), which leaves", "length_ang": 2.155, "bond_order": 0.49, "charge": -0.83, "hydrogen_bonds_accepted": 0}, {"atoms": "Zr6–O7", "group": "OH", "length_ang": 2.021, "bond_order": 0.81, "charge": -0.88, "hydrogen_bonds_accepted": 0, "angle_from_the_leaving_atom": 152}, {"atoms": "Zr6–O8", "group": "OH", "length_ang": 2.03, "bond_order": 0.81, "charge": -0.88, "hydrogen_bonds_accepted": 0, "angle_from_the_leaving_atom": 95}, {"atoms": "Zr6–O9", "group": "OH₂", "length_ang": 2.396, "bond_order": 0.25, "charge": -0.75, "hydrogen_bonds_accepted": 0, "angle_from_the_leaving_atom": 78}, {"atoms": "Zr6–F10", "group": "F", "length_ang": 2.825, "bond_order": 0.1, "charge": -0.69, "hydrogen_bonds_accepted": 3, "angle_from_the_leaving_atom": 76}, {"atoms": "Zr6–O11", "group": "OH", "length_ang": 2.026, "bond_order": 0.82, "charge": -0.87, "hydrogen_bonds_accepted": 0, "angle_from_the_leaving_atom": 101}, {"atoms": "Zr6–O14", "group": "OH₂", "length_ang": 2.301, "bond_order": 0.32, "charge": -0.76, "hydrogen_bonds_accepted": 0, "angle_from_the_leaving_atom": 82}]}, {"point": "intermediate 1", "what": "an intermediate with the bond whole, and a new group other than water on the metal", "molecules": "Zr₂H₁₂O₁₀F⁻ + H₂O", "free_energy_at_25_C_kJ_per_mol": {"ωB97M-V": -102.3, "PBE0-D3(BJ)": -70.5, "r²SCAN-D4": -95.5, "LC-ωPBE-D3(BJ)": -93.6, "ωB97M-V in C-PCM": -165.8}, "energy_without_thermal_terms_by_ωB97M-V_kJ_per_mol": -193.3, "centre": "Zr6", "centre's_charge": 1.76, "centre's_neighbours": [{"atoms": "Zr6–O5", "group": "OH(Zr), which leaves", "length_ang": 2.196, "bond_order": 0.43, "charge": -0.83, "hydrogen_bonds_accepted": 0}, {"atoms": "Zr6–O7", "group": "OH", "length_ang": 2.042, "bond_order": 0.74, "charge": -0.86, "hydrogen_bonds_accepted": 1, "angle_from_the_leaving_atom": 84}, {"atoms": "Zr6–O8", "group": "OH", "length_ang": 2.032, "bond_order": 0.81, "charge": -0.89, "hydrogen_bonds_accepted": 0, "angle_from_the_leaving_atom": 176}, {"atoms": "Zr6–O9", "group": "OH₂", "length_ang": 2.306, "bond_order": 0.32, "charge": -0.75, "hydrogen_bonds_accepted": 0, "angle_from_the_leaving_atom": 81}, {"atoms": "Zr6–F10", "group": "F", "length_ang": 2.026, "bond_order": 0.61, "charge": -0.62, "hydrogen_bonds_accepted": 0, "angle_from_the_leaving_atom": 90}, {"atoms": "Zr6–O14", "group": "OH", "length_ang": 2.082, "bond_order": 0.63, "charge": -0.87, "hydrogen_bonds_accepted": 1, "angle_from_the_leaving_atom": 89}]}, {"point": "saddle 2", "what": "Between the two ends of its descents, Zr6–O5 breaks.", "unstable_mode_per_cm": "58i", "that_mode_mostly_changes": ["O5–Zr6"], "free_energy_at_25_C_kJ_per_mol": {"ωB97M-V": -50.2, "PBE0-D3(BJ)": -19.3, "r²SCAN-D4": -50.8, "LC-ωPBE-D3(BJ)": -40.4, "ωB97M-V in C-PCM": -111.7}, "energy_without_thermal_terms_by_ωB97M-V_kJ_per_mol": -145.4, "centre": "Zr6", "centre's_charge": 1.74, "centre's_neighbours": [{"atoms": "Zr6–O5", "group": "OH(Zr), which leaves", "length_ang": 2.972, "bond_order": 0.1, "charge": -0.86, "hydrogen_bonds_accepted": 1}, {"atoms": "Zr6–O7", "group": "OH", "length_ang": 2.041, "bond_order": 0.77, "charge": -0.9, "hydrogen_bonds_accepted": 0, "angle_from_the_leaving_atom": 75}, {"atoms": "Zr6–O8", "group": "OH", "length_ang": 2.119, "bond_order": 0.57, "charge": -0.88, "hydrogen_bonds_accepted": 1, "angle_from_the_leaving_atom": 78}, {"atoms": "Zr6–O9", "group": "OH", "length_ang": 2.12, "bond_order": 0.57, "charge": -0.87, "hydrogen_bonds_accepted": 1, "angle_from_the_leaving_atom": 69}, {"atoms": "Zr6–F10", "group": "F", "length_ang": 2.052, "bond_order": 0.57, "charge": -0.64, "hydrogen_bonds_accepted": 0, "angle_from_the_leaving_atom": 132}, {"atoms": "Zr6–O11", "group": "OH₂", "length_ang": 2.399, "bond_order": 0.26, "charge": -0.75, "hydrogen_bonds_accepted": 0, "angle_from_the_leaving_atom": 55}, {"atoms": "Zr6–O14", "group": "OH", "length_ang": 2.058, "bond_order": 0.77, "charge": -0.9, "hydrogen_bonds_accepted": 0, "angle_from_the_leaving_atom": 148}]}, {"point": "the products' complex", "molecules": "ZrH₈O₆ + ZrH₆O₅F⁻", "free_energy_at_25_C_kJ_per_mol": {"ωB97M-V": -77.8, "PBE0-D3(BJ)": -49.8, "r²SCAN-D4": -78.4, "LC-ωPBE-D3(BJ)": -70.9, "ωB97M-V in C-PCM": -141.3}, "energy_without_thermal_terms_by_ωB97M-V_kJ_per_mol": -167.7, "centre": "Zr6", "centre's_charge": 1.73, "centre's_neighbours": [{"atoms": "Zr6–O5", "group": "OH(Zr), which leaves", "length_ang": 6.508, "bond_order": 0, "charge": -0.89, "hydrogen_bonds_accepted": 0}, {"atoms": "Zr6–O7", "group": "OH", "length_ang": 2.05, "bond_order": 0.75, "charge": -0.91, "hydrogen_bonds_accepted": 0}, {"atoms": "Zr6–O8", "group": "OH", "length_ang": 2.031, "bond_order": 0.8, "charge": -0.89, "hydrogen_bonds_accepted": 0}, {"atoms": "Zr6–O9", "group": "OH", "length_ang": 2.113, "bond_order": 0.58, "charge": -0.87, "hydrogen_bonds_accepted": 1}, {"atoms": "Zr6–F10", "group": "F", "length_ang": 2.042, "bond_order": 0.59, "charge": -0.63, "hydrogen_bonds_accepted": 0}, {"atoms": "Zr6–O11", "group": "OH", "length_ang": 2.122, "bond_order": 0.57, "charge": -0.87, "hydrogen_bonds_accepted": 1}, {"atoms": "Zr6–O14", "group": "OH₂", "length_ang": 2.283, "bond_order": 0.34, "charge": -0.74, "hydrogen_bonds_accepted": 0}]}], "barrier": {"at_25_C_kJ_per_mol": {"ωB97M-V": 52.1, "PBE0-D3(BJ)": 51.1, "r²SCAN-D4": 44.7, "LC-ωPBE-D3(BJ)": 53.2, "ωB97M-V in C-PCM": 54.1}, "range_over_the_methods_kJ_per_mol": 9.4, "that_range_as_percent_of_ωB97M-V's_barrier": 18, "by_ωB97M-V_it_runs": "from intermediate 1 to saddle 2", "its_parts_by_ωB97M-V_kJ_per_mol": {"energy_in_a_vacuum": 79.9, "the_continuum": -32.0, "zero_point_energy": 0.0, "thermal_enthalpy": -3.0, "minus_T_times_entropy": 7.3}, "the_same_rise_by_the_structures'_B3LYP-D4_kJ_per_mol": 55.2}, "rates": [{"celsius": 25, "barrier_by_ωB97M-V_kJ_per_mol": 52.1, "log10_of_the_rate_per_second_with_1_mol_per_L_of_etchant": {"ωB97M-V": 3.7, "PBE0-D3(BJ)": 3.8, "r²SCAN-D4": 5.0, "LC-ωPBE-D3(BJ)": 3.5, "ωB97M-V in C-PCM": 3.3}}, {"celsius": 80, "barrier_by_ωB97M-V_kJ_per_mol": 53.2, "log10_of_the_rate_per_second_with_1_mol_per_L_of_etchant": {"ωB97M-V": 5.0, "PBE0-D3(BJ)": 5.1, "r²SCAN-D4": 6.1, "LC-ωPBE-D3(BJ)": 4.8, "ωB97M-V in C-PCM": 4.7}}], "other_minima": [{"point": "intermediate 2", "what": "an intermediate with the bond whole, and a new group other than water on the metal", "molecules": "Zr₂H₁₂O₁₀F⁻ + H₂O", "free_energy_at_25_C_kJ_per_mol": {"ωB97M-V": -82.1, "PBE0-D3(BJ)": -51.8, "r²SCAN-D4": -78.7, "LC-ωPBE-D3(BJ)": -69.2, "ωB97M-V in C-PCM": -144.7}, "energy_without_thermal_terms_by_ωB97M-V_kJ_per_mol": -179.3, "centre": "Zr6", "centre's_charge": 1.69, "centre's_neighbours": [{"atoms": "Zr6–O5", "group": "O(Zr), which leaves", "length_ang": 2.014, "bond_order": 0.8, "charge": -0.87, "hydrogen_bonds_accepted": 0}, {"atoms": "Zr6–O7", "group": "OH", "length_ang": 2.088, "bond_order": 0.68, "charge": -0.94, "hydrogen_bonds_accepted": 0, "angle_from_the_leaving_atom": 164}, {"atoms": "Zr6–O8", "group": "OH", "length_ang": 2.049, "bond_order": 0.76, "charge": -0.92, "hydrogen_bonds_accepted": 0, "angle_from_the_leaving_atom": 95}, {"atoms": "Zr6–O9", "group": "OH₂", "length_ang": 2.333, "bond_order": 0.3, "charge": -0.73, "hydrogen_bonds_accepted": 0, "angle_from_the_leaving_atom": 81}, {"atoms": "Zr6–F10", "group": "F", "length_ang": 2.124, "bond_order": 0.44, "charge": -0.63, "hydrogen_bonds_accepted": 1, "angle_from_the_leaving_atom": 90}, {"atoms": "Zr6–O14", "group": "OH", "length_ang": 2.079, "bond_order": 0.65, "charge": -0.87, "hydrogen_bonds_accepted": 1, "angle_from_the_leaving_atom": 93}]}], "ways_into_side_wells": [{"from": "intermediate 1", "to": "intermediate 2", "point": "saddle 3", "what": "Between the two ends of its descents, H20 moves from O11 to O9 and H22 moves from O5 to O11.", "unstable_mode_per_cm": "437i", "that_mode_mostly_changes": ["O11–H22", "O5–H22"], "free_energy_at_25_C_kJ_per_mol": {"ωB97M-V": -58.6, "PBE0-D3(BJ)": -36.5, "r²SCAN-D4": -66.5, "LC-ωPBE-D3(BJ)": -54.2, "ωB97M-V in C-PCM": -119.9}, "energy_without_thermal_terms_by_ωB97M-V_kJ_per_mol": -142.3, "centre": "Zr6", "centre's_charge": 1.75, "centre's_neighbours": [{"atoms": "Zr6–O5", "group": "OH(Zr), which leaves", "length_ang": 2.126, "bond_order": 0.55, "charge": -0.86, "hydrogen_bonds_accepted": 0}, {"atoms": "Zr6–O7", "group": "OH", "length_ang": 2.076, "bond_order": 0.66, "charge": -0.86, "hydrogen_bonds_accepted": 1, "angle_from_the_leaving_atom": 98}, {"atoms": "Zr6–O8", "group": "OH", "length_ang": 2.101, "bond_order": 0.61, "charge": -0.87, "hydrogen_bonds_accepted": 1, "angle_from_the_leaving_atom": 84}, {"atoms": "Zr6–O9", "group": "OH₂", "length_ang": 2.286, "bond_order": 0.35, "charge": -0.77, "hydrogen_bonds_accepted": 0, "angle_from_the_leaving_atom": 79}, {"atoms": "Zr6–F10", "group": "F", "length_ang": 2.042, "bond_order": 0.58, "charge": -0.63, "hydrogen_bonds_accepted": 0, "angle_from_the_leaving_atom": 91}, {"atoms": "Zr6–O14", "group": "OH", "length_ang": 2.03, "bond_order": 0.81, "charge": -0.89, "hydrogen_bonds_accepted": 0, "angle_from_the_leaving_atom": 161}], "other_changing_bonds": [{"atoms": "O5–H22", "length_ang": 1.117, "bond_order": 0.51}, {"atoms": "O9–H20", "length_ang": 1.066, "bond_order": 0.59}, {"atoms": "O11–H20", "length_ang": 1.43, "bond_order": 0.26}, {"atoms": "O11–H22", "length_ang": 1.345, "bond_order": 0.32}]}], "net_reaction": {"about": "That bond's reaction with the neutral reagent, between separate molecules in the continuum with no explicit water, each at 1 mol/L but for water, which is pure. Against eight measured equilibria, ωB97M-V's net reactions are 28 kJ/mol (109%) too favourable for the four in which HF replaces a borate's OH, and 6 (47%) off on average for the rest. Against the NBS tables (Wagman et al., J. Phys. Chem. Ref. Data 11, Suppl. 2, 1982), ωB97M-V in SMD hydrates a lone HF 14 kJ/mol (43%) too weakly, and a water 4 kJ/mol (16%) too strongly, which by itself makes the side with HF too high.", "smiles": "F + [OH][Zr]([OH])([OH])[O][Zr]([OH])([OH])[OH] >> [OH][Zr]([OH])([OH])[F] + [OH][Zr]([OH])([OH])[OH]", "free_energy_at_25_C_kJ_per_mol": {"ωB97M-V": -51.7, "PBE0-D3(BJ)": -47.3, "r²SCAN-D4": -50.2, "LC-ωPBE-D3(BJ)": -54.2, "CCSD(T)": -39.8, "ωB97M-V in C-PCM": -50.4}, "energy_without_thermal_terms_by_ωB97M-V_kJ_per_mol": -27.8}, "other_saddles_or_held_points": {"about": "These are the structures' own B3LYP-D4 energies, with no thermal terms, above the reactants' complex. None is on the paths above.", "list": [{"between": ["the products' complex", "an intermediate with the bond whole, and a new group other than water on the metal"], "is_a_saddle": true, "energy_kJ_per_mol": 23.4, "changing_bonds_ang": ["O–Zr 2.78"]}, {"between": ["the reactants' complex", "intermediate 2"], "is_a_saddle": true, "energy_kJ_per_mol": 31.6, "changing_bonds_ang": ["Zr–F 3.13"]}, {"between": ["intermediate 1", "an intermediate with the bond whole, and a new group other than water on the metal"], "is_a_saddle": true, "energy_kJ_per_mol": 34.1, "changing_bonds_ang": ["O–H 1.20", "O–H 1.15", "O–H 1.23", "O–H 1.28"]}]}, "starts_in_the_search": 10162, "series": ["M(OH)₃–OM(OH)₃, in which what changes is the element M", "Zr(OH)₃–OZr(OH)₃ with each etchant"], "structures_ang": {"the separate cluster": ["O -2.193 0.197 0.410", "Zr -0.830 1.626 0.613", "O -0.705 2.315 2.484", "O -1.152 3.175 -0.607", "O 0.803 0.642 0.095", "Zr 1.154 -1.198 -0.498", "O -0.678 -2.026 -0.481", "O 2.355 -2.143 0.782", "O 2.017 -1.304 -2.283", "H -1.859 -0.671 0.086", "H -0.730 1.782 3.292", "H -1.416 3.128 -1.537", "H -1.011 -2.685 -1.108", "H 2.250 -2.194 1.743", "H 1.997 -0.644 -2.992"], "the reactants' complex": ["O -1.652 0.454 2.744", "Zr 0.255 0.230 1.993", "O 0.395 -1.781 2.352", "O 1.111 1.025 3.635", "O -0.646 0.015 0.026", "Zr -0.345 -1.372 -1.609", "O 1.821 -0.578 -1.503", "O -2.324 -1.723 -1.858", "O 0.179 -2.749 -0.265", "F -1.005 2.443 -1.004", "O -0.518 0.669 -2.735", "O 0.138 2.490 1.276", "O 2.062 0.209 0.881", "O 0.197 -2.193 -3.363", "H -2.453 0.288 2.229", "H -0.265 -2.226 2.902", "H 1.433 1.902 3.877", "H 2.927 0.370 1.280", "H -2.996 -1.583 -1.175", "H 0.273 -2.519 0.689", "H 2.014 -0.222 -0.552", "H -0.721 1.461 -2.138", "H -0.305 2.596 0.378", "H -0.331 3.082 1.884", "H -0.962 0.887 -0.308", "H 2.035 0.138 -2.119", "H 0.842 -2.002 -4.056", "H -1.160 0.691 -3.461"], "saddle 1": ["O -0.753 -2.230 -0.431", "Zr -1.942 -0.347 -1.157", "O -3.002 1.265 -1.780", "O -3.159 -0.664 0.456", "O -0.611 0.608 0.342", "Zr 1.414 1.078 0.908", "O 3.262 0.558 1.543", "O 0.911 2.507 2.259", "O 0.663 -0.222 2.775", "F 1.333 -1.747 0.911", "O 1.842 2.585 -0.377", "O -2.743 -1.688 -2.453", "O -0.255 0.068 -2.372", "O 1.895 -0.074 -1.024", "H -0.501 -2.858 -1.125", "H -2.767 1.802 -2.549", "H -2.966 -0.820 1.389", "H 0.874 -1.079 2.313", "H 0.875 3.452 2.059", "H 1.243 -0.175 3.552", "H 3.554 -0.322 1.815", "H 0.082 -2.065 0.118", "H -0.237 -0.340 -3.249", "H -2.495 -2.614 -2.571", "H -1.194 0.827 1.087", "H 1.078 -0.035 -1.647", "H 1.894 -0.981 -0.655", "H 1.704 3.511 -0.137"], "intermediate 1": ["O 1.248 2.113 -0.449", "Zr -0.060 1.670 1.148", "O -1.344 3.191 0.805", "O 1.043 2.591 2.580", "O -0.941 0.287 -0.311", "Zr -0.267 -1.142 -1.837", "O -1.459 -2.458 -0.829", "O 0.404 -2.365 -3.315", "O 0.909 0.711 -2.547", "F -1.626 -0.406 -3.147", "O -1.543 -2.111 1.951", "O 1.452 -0.094 1.461", "O -1.249 0.580 2.471", "O 1.478 -1.429 -0.738", "H 2.174 2.337 -0.284", "H -2.220 3.310 1.197", "H 1.796 2.229 3.067", "H 1.094 1.325 -1.739", "H 1.171 -2.952 -3.272", "H 0.458 1.257 -3.208", "H -1.573 -3.376 -1.114", "H -1.509 -2.216 0.973", "H 1.195 -0.698 2.174", "H 1.503 -0.663 0.617", "H -1.855 0.092 -0.053", "H -1.198 0.755 3.421", "H 2.358 -1.395 -1.139", "H -1.438 -1.142 2.118"], "saddle 2": ["O 1.795 -0.977 -0.819", "Zr 0.922 -1.842 1.114", "O 1.291 -3.603 0.140", "O 2.672 -1.510 2.053", "O 0.257 0.160 1.276", "Zr -0.784 2.084 -0.736", "O -0.142 3.253 0.809", "O -1.528 0.244 -1.475", "O 1.167 1.438 -1.258", "F -2.618 2.978 -0.957", "O -2.048 1.184 1.094", "O -1.052 -1.824 -0.058", "O -0.019 -2.649 2.701", "O -0.411 3.284 -2.365", "H 1.554 0.002 -1.047", "H 1.393 -3.735 -0.812", "H 3.491 -1.114 1.729", "H 1.754 -1.491 -1.639", "H -1.217 0.044 -2.371", "H 1.565 1.811 -2.056", "H -0.343 3.124 1.746", "H -0.896 -3.039 2.804", "H -1.263 -1.004 -0.644", "H -1.234 -2.610 -0.595", "H 0.836 0.752 1.776", "H -1.256 0.630 1.387", "H -1.158 3.852 -2.602", "H -2.728 0.556 0.806"], "the products' complex": ["O -0.668 1.870 -0.541", "Zr -1.270 1.613 1.472", "O -0.935 3.594 1.768", "O 0.842 0.816 1.601", "O -3.285 1.723 1.301", "Zr 1.496 -1.612 -1.591", "O 0.497 -2.608 -3.078", "O 2.702 -3.135 -1.000", "O 0.185 -2.097 -0.006", "F 2.916 -0.959 -2.905", "O 2.174 -0.006 -0.380", "O -1.632 -0.537 0.813", "O -1.214 1.171 3.465", "O -0.056 -0.022 -2.119", "H -0.153 2.653 -0.781", "H -0.810 4.236 1.056", "H 1.101 0.277 2.362", "H -0.309 0.750 -1.482", "H 2.515 -3.776 -0.301", "H 0.461 -2.689 0.707", "H -0.095 -2.231 -3.742", "H 2.676 0.714 -0.785", "H -2.439 -0.750 0.324", "H -0.889 -1.177 0.480", "H -3.897 0.987 1.167", "H -0.455 0.973 4.029", "H -0.851 -0.266 -2.615", "H 1.393 0.487 0.783"], "intermediate 2": ["O -1.998 -2.100 0.508", "Zr -1.779 -0.475 -0.753", "O -1.070 1.195 -2.211", "O -3.506 0.517 -0.346", "O -0.521 0.453 0.470", "Zr 1.265 1.370 0.631", "O 3.232 1.860 1.132", "O 0.593 2.853 1.876", "O 1.455 -0.134 2.404", "F 2.164 -0.219 -0.454", "O 0.087 -2.403 2.147", "O -2.477 -1.343 -2.485", "O 0.210 -1.515 -1.504", "O 1.010 2.383 -1.167", "H -2.398 -2.925 0.201", "H -0.954 0.982 -3.149", "H -3.594 1.155 0.375", "H 0.938 -0.990 2.323", "H 1.161 3.443 2.389", "H 2.351 -0.375 2.684", "H 3.996 1.287 0.987", "H -0.714 -2.315 1.551", "H 1.028 -1.061 -1.156", "H -2.060 -1.584 -3.322", "H -0.239 1.685 -1.906", "H 0.323 -1.598 -2.462", "H 1.752 2.579 -1.756", "H -0.257 -2.726 2.993"], "saddle 3": ["O 0.801 -1.838 2.563", "Zr 0.814 0.051 1.860", "O -1.478 0.190 1.751", "O 0.487 1.011 3.628", "O 0.512 -0.525 -0.140", "Zr -0.432 0.255 -1.877", "O -0.157 2.271 -1.465", "O -2.168 0.225 -0.693", "O -0.468 -1.988 -2.315", "F 1.356 0.289 -2.862", "O 1.266 -2.781 -0.739", "O 0.688 2.205 0.993", "O 2.828 0.260 1.779", "O -1.521 0.369 -3.587", "H 0.616 -2.126 3.466", "H -1.912 0.888 2.263", "H -0.309 1.450 3.955", "H -0.356 -2.274 -3.233", "H -3.025 0.568 -0.980", "H 0.263 -2.478 -1.713", "H 0.463 2.792 -1.995", "H 0.907 -1.555 -0.319", "H 0.219 2.858 1.533", "H 0.350 2.308 0.043", "H -1.852 0.234 0.796", "H 3.299 1.015 1.401", "H -2.118 -0.257 -4.017", "H 0.924 -3.417 -0.095"]}, "run_times": ["search by a learned potential (OrbMol-v2) plus a model of solvation (28 atoms): 1,084 s on 32 vCPUs (AMD EPYC).", "convergence of saddles, with the descents to their ends, by B3LYP-D4 in C-PCM water, in PySCF, 8 runs (28 atoms): 633 to 1,655 s each on 16 vCPUs (AMD EPYC, Intel Xeon).", "relaxation of the lowest candidates by B3LYP-D4 in C-PCM water, in PySCF, 8 runs (28 atoms): 242 to 829 s each on 16 vCPUs (AMD EPYC, Intel Xeon).", "search by a learned potential (OrbMol-v2) plus a model of solvation, 5 runs (13 to 28 atoms): 159 to 2,236 s each on 16 vCPUs (AMD EPYC).", "vibrations by B3LYP-D4 in C-PCM water, in PySCF, 8 runs (28 atoms): 767 to 1,387 s each on 32 vCPUs (AMD EPYC, Intel Xeon).", "def2-TZVPD single points in PySCF, in four functionals in SMD water, and in ωB97M-V also in C-PCM and a vacuum, 15 runs (28 atoms): 807 to 1,378 s each on 8 vCPUs (AMD EPYC, Intel Xeon).", "relaxation of the lowest candidates by B3LYP-D4 in C-PCM water, in PySCF (15 atoms): 233 s on 8 vCPUs (AMD EPYC).", "vibrations by B3LYP-D4 in C-PCM water, in PySCF (15 atoms): 340 s on 16 vCPUs (AMD EPYC).", "relaxation of the lowest candidates by B3LYP-D4 in C-PCM water, in PySCF, 4 runs (2 to 13 atoms): 12 to 136 s each on 4 vCPUs (AMD EPYC).", "vibrations by B3LYP-D4 in C-PCM water, in PySCF, 4 runs (2 to 13 atoms): 7 to 176 s each on 4 vCPUs (AMD EPYC).", "search by a learned potential (OrbMol-v2) plus a model of solvation, 3 runs (2 to 9 atoms): 11 to 240 s each on 4 vCPUs (AMD EPYC).", "def2-TZVPD single points in PySCF, in four functionals in SMD water, and in ωB97M-V also in C-PCM and a vacuum, 5 runs (2 to 15 atoms): 11 to 511 s each on 4 vCPUs (AMD EPYC)."]}